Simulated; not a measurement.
{"formula": "Sc2MgPt4Al", "space_group": "P4/mmm", "property": "optical response and colour of a metal", "method": {"name": "r²SCAN", "program": "dft", "known_error": "In our tests on 21 metals, its reflectance near 633 nm missed the measured one by 4 percentage points in the median, but by 19 to 28 in copper, TiN and AuAl₂, and in an earlier test by 38 in VN."}, "notes": ["The spectrum is that of independent particles, without local fields or spin–orbit coupling. The free electrons' damping isn't calculated, but taken as 0.1 eV. The transitions between bands are smeared by 0.1 eV, and their lifetimes, which would smooth peaks and dips, are left out.", "A reflectance is a flat surface's at normal incidence, and the colour is that of its mirror reflection in daylight. They and ε are means over polarisations. The film is free-standing and has that mean ε, and the sunlight is AM1.5G. The sphere is far smaller than the wavelength, and a value for a range is a mean over photon energy.", "The lowest plasmon is taken as the first energy at which ε₁ rises through zero with an ε₂ under 2, or under 5 if that zero is sharp. The strongest peak of energy loss can lie far higher. Over 8 eV ε₁ often grazes zero, so the plasmon can be many eV wide, and another zero could have counted. Its energy hasn't been tested against measurement."], "values": {"unscreened_plasma_energy_of_free_electrons_eV": 6.21, "least_unscreened_plasma_energy_over_polarisations_eV": 2.43, "polarisation_of_plasmon_and_onset": "across c", "lowest_plasmon_eV": 12.67, "interband_onset_eV": null, "reflectance_percent": {"450 nm": 37, "550 nm": 62, "633 nm": 71, "650 nm": 73}, "permittivity_at_633_nm": {"ε1": -8.6, "ε2": 11}, "interband_ε2": {"0.5 eV": 60, "0.75 eV": 45, "1 eV": 29, "1.25 eV": 24, "1.5 eV": 16, "2 eV": 10, "3 eV": 7.3, "5 eV": 9.6}, "plasmonic_quality_−ε1/ε2_at_633_nm": 0.8, "colour_CIELAB": {"L*": 83, "a*": 0, "b*": 23, "C*": 23}, "sunlight_absorbed_by_an_opaque_piece_percent": 31, "daylight_through_a_10_nm_film_percent": 40, "width_of_hyperbolic_range_eV": 0.0, "absorption_of_a_small_sphere_in_water_um2_per_um3": {"400 to 700 nm": 29, "700 to 1350 nm": 2.6}, "mean_interband_ε2_from_800_to_2500_nm": 34}, "structure": {"cell": {"a": 4.681, "c": 5.933}, "sites": [["Sc", "1a", 0, 0, 0], ["Sc", "1d", 0.5, 0.5, 0.5], ["Mg", "1b", 0, 0, 0.5], ["Pt", "4i", 0, 0.5, 0.2448], ["Al", "1c", 0.5, 0.5, 0]], "relaxed_in": "r²SCAN", "starting_structure": "a calculated one from the Open Quantum Materials Database"}, "ground_state": {"method": "r²SCAN", "program": "dft", "energy_above_hull_meV_per_atom": 38, "magnetic_order": "none"}, "notes_on_the_results": {"notes": ["The free electrons' plasma energy is 6.21 eV (7.4 across c and 2.4 along c). The plasmon is given for light polarised across c, where the crystal conducts best. That polarisation's ε₁ first rises through zero at 2.81 eV, but with an ε₂ of 4.8 that is too damped to count as a plasmon. With such a loss a zero counts only if its width is under a fifth of its energy, and this one's width is 0.94 eV. The lowest zero that is sharp, or has little loss, is the plasmon at 12.67 eV.", "Up to 8 eV, the mean ε₂ of the transitions between bands has a local peak of 9.8 at 5.1 eV. For light polarised across c, the ε₂ of the transitions between bands is already over 1 at 0.3 eV, the lowest energy that is looked at, so no onset is given. A clear window, in which it stays under 1 just above the plasmon, is looked for only where the plasmon lies under 5 eV.", "At 633 nm, by axis, ε is −11 + 5.7i across c and −4.2 + 21i along c. Depending on the polarisation, it reflects 78% across c and 59% along c, a contrast of 19 points.", "Between 0.5 and 5 eV, a small sphere of it in water absorbs with its most prominent peak at 2.55 eV, where its cross-section for each volume is 44 μm² per μm³ and ε is −2.7 + 4.8i. The sphere's plasmon needs ε₁ near −3.5 and a small ε₂.", "From 0.36 eV to 1.26 eV, ε₁ is negative for one polarisation and positive for another, and that is the widest of several such stretches. But to count as hyperbolic it has to be larger in size than ε₂ in both, and no such range is 0.05 eV wide. Within that stretch it comes nearest at 1.00 eV, where ε is −65 + 28i across c and 26 + 43i along c."]}, "run_times": {"this_property": ["r²SCAN single point with independent-particle optics (8 atoms, 490 k-points, 245-point k-mesh for the optics, 126 bands, k·p interpolation between the k-points): 60 s on 4 vCPUs (AMD EPYC)."]}}